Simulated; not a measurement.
{"series": "Re on Si's site in different crystals, at a charge of −1, as a scatterer of heat", "what_changes": "the host, in order of its own conductivity", "about": "These values are gathered from the members' own records, and the series may have further members that aren't given here. A pair of members is compared in the methods that have both. The methods disagree on it if two put it in opposite orders, each by more than any stated margin, and it's otherwise too close to tell if one is within that margin. Signs are counted likewise. A percentage is null where the mean size is within the margin. Agreement between methods doesn't show that they're right.", "quantities": [{"quantity": "the thermal resistivity that 1e20 defects per cm³ add at 300 K, in m K/kW", "methods_and_checks": ["Each value is from VASP's force constants in that method, our T-matrix for one defect, and phono3py's Boltzmann equation, with our own sum over the three lowest branches. HSE06 and PBEsol take part of their force constants from r²SCAN, so the three aren't independent. Scattering by free carriers is left out, and for dopants that give them the measured added resistivity is typically four times r²SCAN's. For other impurities r²SCAN's is typically off by a factor of 1.6, either way. Both missed our pass mark of 1.5. Defects nearly always lower the conductivity, so the tally of signs says little here."], "members": [{"member": "ordered SiGe", "r²SCAN": 16.5, "HSE06": 15.6, "PBEsol": 17.3}, {"member": "Si", "r²SCAN": 12.1, "HSE06": 11.8, "PBEsol": 13.7}], "agreement": {"all methods": {"on_each_member's_sign": {"agree": 2, "disagree": 0}, "on_each_pair's_order": {"agree": 1, "disagree": 0}}, "HSE06 against r²SCAN": {"on_each_member's_sign": {"agree": 2, "disagree": 0}, "on_each_pair's_order": {"agree": 1, "disagree": 0}, "mean_difference": -0.6, "mean_absolute_difference_as_percent_of_the_mean_size": 4.2, "mean_absolute_difference_in_changes_between_members_as_percent_of_their_mean_size": 13.6}, "PBEsol against r²SCAN": {"on_each_member's_sign": {"agree": 2, "disagree": 0}, "on_each_pair's_order": {"agree": 1, "disagree": 0}, "mean_difference": 1.2, "mean_absolute_difference_as_percent_of_the_mean_size": 8.4, "mean_absolute_difference_in_changes_between_members_as_percent_of_their_mean_size": 18.2}}}, {"quantity": "the fall in the conductivity, as a mean over directions, at 300 K with 1e20 defects per cm³, in per cent", "methods_and_checks": ["Each value is from VASP's force constants in that method, our T-matrix for one defect, and phono3py's Boltzmann equation, with our own sum over the three lowest branches. HSE06 and PBEsol take part of their force constants from r²SCAN, so the three aren't independent. Scattering by free carriers is left out, and for dopants that give them the measured added resistivity is typically four times r²SCAN's. For other impurities r²SCAN's is typically off by a factor of 1.6, either way. Both missed our pass mark of 1.5. Defects nearly always lower the conductivity, so the tally of signs says little here."], "members": [{"member": "ordered SiGe", "r²SCAN": 67.8, "HSE06": 67.5, "PBEsol": 65.1}, {"member": "Si", "r²SCAN": 65.7, "HSE06": 66.4, "PBEsol": 63.6}], "agreement": {"margin": 1.0, "all methods": {"on_each_member's_sign": {"agree": 2, "disagree": 0}, "on_each_pair's_order": {"agree": 1, "disagree": 0}}, "HSE06 against r²SCAN": {"on_each_member's_sign": {"agree": 2, "disagree": 0}, "on_each_pair's_order": {"agree": 1, "disagree": 0}, "mean_difference": 0.2, "mean_absolute_difference_as_percent_of_the_mean_size": 0.7, "mean_absolute_difference_in_changes_between_members_as_percent_of_their_mean_size": 47.6}, "PBEsol against r²SCAN": {"on_each_member's_sign": {"agree": 2, "disagree": 0}, "on_each_pair's_order": {"agree": 1, "disagree": 0}, "mean_difference": -2.4, "mean_absolute_difference_as_percent_of_the_mean_size": 3.6, "mean_absolute_difference_in_changes_between_members_as_percent_of_their_mean_size": 28.6}}}, {"quantity": "the guest's mean stiffness against being moved alone, as a change in per cent from that of the atom that it replaces", "methods_and_checks": ["Each value is from VASP's force constants in that method, our T-matrix for one defect, and phono3py's Boltzmann equation, with our own sum over the three lowest branches. HSE06 and PBEsol take part of their force constants from r²SCAN, so the three aren't independent. Scattering by free carriers is left out, and for dopants that give them the measured added resistivity is typically four times r²SCAN's. For other impurities r²SCAN's is typically off by a factor of 1.6, either way. Both missed our pass mark of 1.5."], "members": [{"member": "ordered SiGe", "r²SCAN": 63.0, "HSE06": 60.0, "PBEsol": 68.0}, {"member": "Si", "r²SCAN": 60.0, "HSE06": 57.0, "PBEsol": 64.0}], "agreement": {"margin": 2.0, "all methods": {"on_each_member's_sign": {"agree": 2, "disagree": 0}, "on_each_pair's_order": {"agree": 1, "disagree": 0}}, "HSE06 against r²SCAN": {"on_each_member's_sign": {"agree": 2, "disagree": 0}, "on_each_pair's_order": {"agree": 1, "disagree": 0}, "mean_difference": -3.0, "mean_absolute_difference_as_percent_of_the_mean_size": 4.9, "mean_absolute_difference_in_changes_between_members_as_percent_of_their_mean_size": 0.0}, "PBEsol against r²SCAN": {"on_each_member's_sign": {"agree": 2, "disagree": 0}, "on_each_pair's_order": {"agree": 1, "disagree": 0}, "mean_difference": 4.5, "mean_absolute_difference_as_percent_of_the_mean_size": 7.3, "mean_absolute_difference_in_changes_between_members_as_percent_of_their_mean_size": 33.3}}}]}